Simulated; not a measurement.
{"formula": "NbRh3Zn2", "space_group": "Cmmm", "property": "optical response and colour of a metal", "method": {"name": "r²SCAN", "program": "dft", "known_error": "In our tests on 21 metals, its reflectance near 633 nm missed the measured one by 4 percentage points in the median, but by 19 to 28 in copper, TiN and AuAl₂, and in an earlier test by 38 in VN."}, "notes": ["The spectrum is that of independent particles, without local fields or spin–orbit coupling. The free electrons' damping isn't calculated, but taken as 0.1 eV. The transitions between bands are smeared by 0.1 eV, and their lifetimes, which would smooth peaks and dips, are left out.", "A reflectance is a flat surface's at normal incidence, and the colour is that of its mirror reflection in daylight. They and ε are means over polarisations. The film is free-standing and has that mean ε, and the sunlight is AM1.5G. The sphere is far smaller than the wavelength, and a value for a range is a mean over photon energy. The dip is the lowest clear local minimum from 390 to 750 nm, and its place is only rough.", "The lowest plasmon is taken as the first energy at which ε₁ rises through zero with an ε₂ under 2, or under 5 if that zero is sharp. The strongest peak of energy loss can lie far higher. Over 8 eV ε₁ often grazes zero, so the plasmon can be many eV wide, and another zero could have counted. Its energy hasn't been tested against measurement."], "structure": {"cell": {"a": 4.347, "b": 13.03, "c": 6.023}, "sites": [["Nb", "4i", 0, 0.1575, 0], ["Rh", "4k", 0, 0, 0.2609], ["Rh", "8n", 0, 0.3318, 0.2488], ["Zn", "2b", 0.5, 0, 0], ["Zn", "2c", 0.5, 0, 0.5], ["Zn", "4j", 0, 0.1697, 0.5]], "relaxed_in": "r²SCAN", "starting_structure": "a calculated one from the Alexandria database"}, "values": {"unscreened_plasma_energy_of_free_electrons_eV": 2.41, "least_unscreened_plasma_energy_over_polarisations_eV": 2.02, "polarisation_of_plasmon_and_onset": "along b", "lowest_plasmon_eV": 13.58, "interband_onset_eV": null, "reflectance_percent": {"450 nm": 54, "550 nm": 51, "633 nm": 48, "650 nm": 48}, "permittivity_at_633_nm": {"ε1": 12, "ε2": 19}, "dip_in_reflectance": {"wavelength_nm": 630, "reflectance_percent": 48}, "interband_ε2": {"0.5 eV": 50, "0.75 eV": 41, "1 eV": 31, "1.25 eV": 24, "1.5 eV": 22, "2 eV": 19, "3 eV": 26, "5 eV": 9.8}, "colour_CIELAB": {"L*": 76, "a*": -1, "b*": -3, "C*": 3}, "sunlight_absorbed_by_an_opaque_piece_percent": 46, "daylight_through_a_10_nm_film_percent": 19, "width_of_hyperbolic_range_eV": 0.0, "absorption_of_a_small_sphere_in_water_um2_per_um3": {"400 to 700 nm": 8.2, "700 to 1350 nm": 4.6}, "mean_interband_ε2_from_800_to_2500_nm": 33}, "ground_state": {"method": "r²SCAN", "program": "dft", "energy_above_hull_meV_per_atom": 15, "magnetic_order": "none"}, "notes_on_the_results": {"notes": ["The free electrons' plasma energy is 2.41 eV (2.5 along a, 2.7 along b and 2.0 along c). The plasmon is given for light polarised along b, where the crystal conducts best. That polarisation's ε₁ first rises through zero at 0.56 eV, but with an ε₂ of 48 that is too damped to count as a plasmon. The lowest zero that is sharp, or has little loss, is the plasmon at 13.58 eV.", "Up to 8 eV, the mean ε₂ of the transitions between bands has a local peak of 27 at 2.9 eV. For light polarised along b, the ε₂ of the transitions between bands is already over 1 at 0.3 eV, the lowest energy that is looked at, so no onset is given. A clear window, in which it stays under 1 just above the plasmon, is looked for only where the plasmon lies under 5 eV.", "At 633 nm, depending on the polarisation, it reflects 47% along a, 48% along b and 50% along c, a contrast of 2 points by the unrounded values.", "The absorption of a small sphere of it in water has no strong, clear peak between 0.5 and 5 eV, but rises to 54 μm² per μm³ by 5 eV. The sphere's plasmon needs ε₁ near −3.5 and a small ε₂.", "From 3.00 eV to 3.53 eV, ε₁ is negative for one polarisation and positive for another, and that is the widest of several such stretches. But to count as hyperbolic it has to be larger in size than ε₂ in both, and no such range is 0.05 eV wide. Within that stretch it comes nearest at 3.29 eV, where ε is −1.4 + 26i along a, −1.2 + 23i along b and 1.2 + 23i along c."]}, "run_times": {"this_property": ["r²SCAN single point with independent-particle optics (12 atoms, 360 k-points, 180-point k-mesh for the optics, 182 bands, k·p interpolation between the k-points): 4.8 min on 4 vCPUs (Intel Xeon)."]}}